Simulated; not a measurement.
{"formula": "HfZrNiSi2", "space_group": "C2/m", "property": "plasma frequency and Fermi velocity", "method": {"name": "r²SCAN", "program": "The DFT code and BoltzTraP2 26.3.1", "known_error": "In our tests on 28 metals, its plasma frequencies missed the measured ones by 13% in the median and were mostly too high, most of all in the magnets Fe and FeSn, at 1.7 and 2.6 times the measured."}, "notes": ["BoltzTraP2 interpolated the bands from 2683 irreducible k-points. The sums over the Fermi surface are at 300 K, without spin–orbit coupling. The plasma frequency is Drude's, unscreened. All electrons are taken to have one mean free path λ, which isn't calculated. Correlations that make electrons heavier are left out."], "values": {"plasma_frequency_eV": 2.91, "rms_fermi_velocity_1e5_m_per_s": 2.8, "resistivity_times_mean_free_path_1e-16_ohm_m2": 19.4, "lowest_plasma_frequency_eV": 2.66, "highest_plasma_frequency_eV": 3.2, "resistivity_times_mean_free_path_along_best_axis_1e-16_ohm_m2": 16.7, "resistivity_times_mean_free_path_along_worst_axis_1e-16_ohm_m2": 22.9}, "structure": {"cell": {"a": 9.725, "b": 3.874, "c": 9.448, "beta": 117.99}, "sites": [["Hf", "4i", 0.1891, 0, 0.1028], ["Zr", "4i", 0.0032, 0, 0.6769], ["Ni", "4i", 0.2816, 0, 0.6486], ["Si", "4i", 0.3529, 0, 0.4355], ["Si", "4i", 0.4807, 0, 0.1172]], "relaxed_in": "r²SCAN", "starting_structure": "a calculated one from the Open Quantum Materials Database"}, "ground_state": {"method": "r²SCAN", "program": "dft", "energy_above_hull_meV_per_atom": 13, "magnetic_order": "none"}, "notes_on_the_results": {"notes": ["The plasma frequency is 3.20 eV along [10−1], 2.85 along b and 2.66 at 3° from [101], with a root mean square of 2.91. On their own k-mesh, these sums have 0.65 states per eV and atom at the Fermi level.", "The resistivity times λ is 16.7 × 10⁻¹⁶ Ω m² at 19° from c, 19.4 along b and 22.9 at 19° from the normal to the bc plane, with a harmonic mean of 19.4."]}, "run_times": {"this_property": ["r²SCAN single point with band energies, 8 runs (10 atoms, 300 k-points): from 9 s (bands at 134 k-points) to 40 s (bands at 1,342 k-points) on 16 vCPUs (AMD EPYC), summing to 3.3 min.", "BoltzTraP2, band interpolation and Boltzmann transport, 4 runs (10 atoms, 6 bands): from 3 s (134 irreducible k-points) to 33 s (2,683 irreducible k-points) on 4 vCPUs (AMD EPYC), summing to 44 s.", "Together these used 56 vCPU-minutes."]}}